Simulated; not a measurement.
{"formula": "Cs3Ga2F9", "space_group": "P6_3/mmc", "property": "electronic permittivity and Born charges", "method": {"name": "HSE06 perturbation theory, with the ions held, on the structure from r²SCAN", "program": "dft", "known_error": "In our tests of HSE06 on 19 crystals without moments, the electronic permittivity was typically 2% from the measured one, and at worst 35% too low."}, "notes": ["The indices and the reflectance, at normal incidence, hold well below the gap and above the vibrations, and the polarisability is by Clausius and Mossotti's relation. A single permittivity is a mean over directions, and the single index and the reflectance follow from the mean electronic permittivity. The principal indices are listed lowest first, and the birefringence is their spread.", "Tensors have x along a and y in the plane of a and b, and a Born tensor is that of the atom at its site's listed position, with a row for each direction of the field. An element's sites are numbered in the structure's order.", "The structure's stability wasn't tested in HSE06.", "The remaining notes are on the crystal's structure and ground state.", "The gap of a halide in r²SCAN is typically 25 to 35% too narrow, by our tests."], "values": {"electronic_permittivity": 2.15, "refractive_index": 1.47, "principal_refractive_indices": [1.464, 1.468, 1.468], "birefringence": 0.004, "reflectance_below_the_gap": 0.036, "electronic_polarisability_Å3_per_formula_unit": 16.8, "electronic_permittivity_tensor": [[2.16, 0, 0], [0, 2.16, 0], [0, 0, 2.14]], "born_charges_e": [{"site": "Cs1", "mean": 1.33, "tensor": [[1.35, 0, 0], [0, 1.35, 0], [0, 0, 1.3]]}, {"site": "Cs2", "mean": 1.35, "tensor": [[1.39, 0, 0], [0, 1.39, 0], [0, 0, 1.27]]}, {"site": "Ga", "mean": 2.88, "tensor": [[2.8, 0, 0], [0, 2.8, 0], [0, 0, 3.04]]}, {"site": "F1", "mean": -1.09, "tensor": [[-0.91, 0, 0], [0, -1.12, 0], [0, 0, -1.26]]}, {"site": "F2", "mean": -1.09, "tensor": [[-0.95, 0, 0], [0, -1.28, 0.22], [0, 0.24, -1.03]]}]}, "structure": {"cell": {"a": 6.309, "c": 14.702}, "sites": [["Cs", "2c", "1/3", "2/3", 0.25], ["Cs", "4f", "1/3", "2/3", 0.5665], ["Ga", "4e", 0, 0, 0.1533], ["F", "6h", 0.8695, 0.739, 0.25], ["F", "12k", 0.1481, 0.2962, 0.0955]], "relaxed_in": "r²SCAN", "starting_structure": "a calculated one from the Materials Cloud three-dimensional crystals database, as copied in the data set Massive Atomic Diversity"}, "ground_state": {"method": "r²SCAN", "program": "dft", "energy_above_hull_meV_per_atom": 0, "magnetic_order": "none"}, "run_times": {"this_property": ["HSE06 single point (28 atoms, 9 k-points): 15 s on 16 vCPUs (AMD EPYC).", "HSE06 DFPT permittivity and Born charges with their ground state (28 atoms, 9 k-points, further k-points of its own for the field's response): 56 s on 32 vCPUs (AMD EPYC).", "Together these used 34 vCPU-minutes."]}}